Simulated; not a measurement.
{"formula": "OsO4", "space_group": "C2/c", "property": "relaxed structure and ground state", "method": {"name": "MS2", "program": "VASP 6.6.1", "in_general": "The crystal is relaxed with density functional theory in VASP, a plane-wave PAW code, using MS2, a meta-GGA functional, with spin. DFT starts from a learned potential's guess (PET-MAD or PET-OMat) where that lies near the starting structure, and from the starting structure too where the guess goes far. A few collinear magnetic orders are tried wherever a moment survives, and the relaxation keeps the starting symmetry unless such an order lowers it. All this is at 0 K, for perfectly ordered crystals, without zero-point energy, spin–orbit coupling, a Hubbard U or long-range dispersion forces. VASP gives the energies, forces and stresses, and our own optimiser moves the atoms and the cell, with the stress corrected for the finite cutoff. In our tests, runs on one structure settled in states up to 0.17 eV per atom apart, and volumes were up to 8% too small.", "caveats": ["An early structure has it in C2. This is the later one, in C2/c."]}, "values": {"volume_Å3_per_atom": 17.4, "density_g_per_cm3": 4.85, "formation_energy_eV_per_atom": -0.899, "band_gap_eV": 3.71, "least_direct_gap_eV": 3.76, "magnetic_order": "none"}, "structure": {"cell": {"a": 9.597, "b": 4.622, "c": 8.761, "beta": 116.45}, "sites": [["Os", "4e", 0, 0.2478, 0.25], ["O", "8f", 0.1129, 0.0346, 0.4184], ["O", "8f", 0.1155, 0.4609, 0.1955]], "relaxed_in": "MS2", "starting_structure": "a calculated one from the Materials Project", "before_relaxation": {"space_group": "C2/c", "cell": {"a": 9.322, "b": 4.436, "c": 8.466, "beta": 116.43}, "sites": [["Os", "4e", 0, 0.2467, 0.25], ["O", "8f", 0.1172, 0.0232, 0.4252], ["O", "8f", 0.1192, 0.47, 0.1927]]}}, "notes_on_the_results": {"notes": ["Relaxed OsO₄: space group C2/c, 10 atoms in the primitive cell, 17.40 Å³ per atom, 4.85 g/cm³", "Neighbours: Os has 4 O at 1.70 Å [OsO₄ tetrahedron]. O1 has 1 Os at 1.70 Å. O2 has 1 Os at 1.70 Å.", "The strongest bonds, judged by their lengths, form separate OsO₄ groups, and the shortest contact between those is O–O at 3.10 Å.", "Formation energy: −0.899 eV per atom, from hcp Os (space group P6_3/mmc) and O₂ molecules.", "Magnetism: no moments survive from a start with parallel spins.", "Band gap (MS2): 3.71 eV, indirect, from the zone-boundary point k = (0.5, 0.5, −0.5) to the zone-boundary point k = (1, 0, 0). The least direct gap is 3.76 eV, at the zone-boundary point k = (1, 0, 0). Here k is in the reciprocal axes of the conventional cell."]}, "run_times": {"this_calculation": ["VASP, MS2 single point (10 atoms, 30 k-points, spin-polarised, light settings): 2.1 min on 4 vCPUs (Intel Xeon).", "The learned potential PET-OMat, finite-difference Hessian to precondition DFT's relaxation, 2 runs (10 atoms): 8 to 13 s each on 4 vCPUs (AMD EPYC).", "VASP, MS2 relaxation (10 atoms, 30 k-points, 6 steps): 5.4 min on 4 vCPUs (AMD EPYC).", "VASP, MS2 relaxation (10 atoms, 120 k-points, 3 steps): 2.8 min on 16 vCPUs (AMD EPYC).", "VASP, MS2 single point with band energies (10 atoms, 64 k-points, bands at 116 k-points): 2.7 min on 16 vCPUs (AMD EPYC).", "Together these used 2.0 vCPU-hours."]}}